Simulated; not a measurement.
{"formula": "TaFeIr2", "space_group": "P4/mmm", "property": "altermagnetism and spin splitting", "method": {"name": "r²SCAN", "program": "dft", "known_error": "Its classing of a given order agreed with a second analysis for all 137 antiferromagnets in our tests, so it is as sure as the calculated order and structure."}, "notes": ["The values leave out spin–orbit coupling.", "The remaining notes are on the crystal's structure and ground state.", "r²SCAN puts the magnetic metals Cr, Fe and Co too low in energy beside many of their compounds, so one that has been made can seem unstable, most of all where that element is among its competing phases.", "r²SCAN can give a metal moments that are too large, or that the real one lacks, and can choose the wrong order."], "structure": {"cell": {"a": 3.955, "c": 3.686}, "sites": [["Ta", "1a", 0, 0, 0], ["Fe", "1c", 0.5, 0.5, 0], ["Ir", "2e", 0, 0.5, 0.5]], "relaxed_in": "r²SCAN", "starting_structure": "a calculated one from the Alexandria database"}, "values": {"is_altermagnet": false, "largest_spin_moment_within_a_sphere_μB": 2.71}, "ground_state": {"method": "r²SCAN", "program": "dft", "energy_above_hull_meV_per_atom": 18, "magnetic_order": "antiferromagnetic"}, "notes_on_the_results": {"notes": ["In the calculated order, spins are parallel out to 3.69 Å, and opposed in all of the Fe–Fe pairs at 3.96 Å and in all at 5.41 Å. The real crystal's pattern can be another.", "It isn't an altermagnet, since a translation takes one spin's atoms to the other's, which makes the two spins' bands the same at every k-point. None of the orders that were searched is one."]}}